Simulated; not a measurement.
{"formula": "Nb2P4O15", "space_group": "P2_1", "property": "band gap under pressure", "method": {"name": "r²SCAN, from cells of slightly less and more volume with the shape and atoms relaxed, at 0 K", "program": "dft", "known_error": "In our tests of r²SCAN on nine mostly stiff crystals without moments, the gap's dE/d ln V was on average 1.0 eV from the measured one and its dE/dP 7 meV per GPa, though a soft crystal's error per GPa can be many times that."}, "notes": ["The remaining notes are on the crystal's structure and ground state.", "In a wide-gap oxide of Ti, V, Nb, Ta, Mo or W, the gap in r²SCAN is typically 0 to 15% below the measured edge of absorption, by our tests."], "structure": {"cell": {"a": 8.435, "b": 6.649, "c": 10.951, "beta": 105.79}, "sites": [["Nb", "2a", 0.1961, 0, 0.4017], ["Nb", "2a", 0.2158, 0.9766, 0.8975], ["P", "2a", 0.1732, 0.6731, 0.1432], ["P", "2a", 0.1901, 0.2971, 0.6577], ["P", "2a", 0.413, 0.6149, 0.6113], ["P", "2a", 0.4163, 0.3512, 0.1456], ["O", "2a", 0.0153, 0.5566, 0.094], ["O", "2a", 0.0355, 0.4152, 0.5983], ["O", "2a", 0.1606, 0.2149, 0.3159], ["O", "2a", 0.1707, 0.809, 0.7769], ["O", "2a", 0.1735, 0.809, 0.2534], ["O", "2a", 0.1993, 0.2271, 0.7909], ["O", "2a", 0.2193, 0.1273, 0.5739], ["O", "2a", 0.2218, 0.7826, 0.0376], ["O", "2a", 0.2815, 0.7108, 0.5113], ["O", "2a", 0.3089, 0.1986, 0.0661], ["O", "2a", 0.319, 0.5193, 0.1975], ["O", "2a", 0.3451, 0.4425, 0.6823], ["O", "2a", 0.4463, 0.0215, 0.4294], ["O", "2a", 0.464, 0.957, 0.9143], ["O", "2a", 0.4818, 0.7692, 0.7213]], "relaxed_in": "r²SCAN", "starting_structure": "a calculated one from the Materials Project"}, "values": {"gap_slope_with_pressure_meV_per_GPa": 48.0, "gap_slope_with_log_volume_eV": -1.73, "least_direct_gap_slope_with_log_volume_eV": -1.89, "hydrostatic_bulk_modulus_GPa": 36.1}, "ground_state": {"method": "r²SCAN", "program": "dft", "energy_above_hull_meV_per_atom": 15, "band_gap_eV": 4.12, "magnetic_order": "none"}, "notes_on_the_results": {"notes": ["With 2% less and more volume (steps of 0.02 in ln V), and the shape and atoms relaxed, the pressure changes by +0.75 and −0.70 GPa, which is a bulk modulus of 36.1 GPa. Each 1% of volume changes a by 0.12%, b by 0.36% and c by 0.47%, and the angles too.", "The r²SCAN gap changes by +31 meV when squeezed and by −39 meV when stretched, so dE/d ln V is −1.73 eV and dE/dP is 48.0 meV per GPa.", "The least direct gap changes by +37 meV when squeezed and by −39 meV when stretched, so its dE/d ln V is −1.89 eV and its dE/dP is 52.4 meV per GPa.", "The remaining notes are on the crystal's structure and ground state.", "The crystal's relaxation began in space group P1 with 42 atoms in the primitive cell, and ended within 0.03 Å of the higher symmetry of space group P2_1."]}, "run_times": {"this_property": ["r²SCAN relaxation in a fixed cell, 9 runs (42 atoms, 72 k-points): from 58 s (1 step) to 6.5 min (8 steps) on 16 vCPUs (AMD EPYC), summing to 28 min.", "r²SCAN single point with band energies, 3 runs (42 atoms, 18 k-points): from 35 s (bands at 49 k-points) to 39 s (bands at 50 k-points) on 16 vCPUs (AMD EPYC), summing to 1.8 min.", "Together these used 8.0 vCPU-hours."]}}